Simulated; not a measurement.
{"series": "the reactions of one O vacancy (at O101, a vacancy of O) in a stack of amorphous Al₂O₃ on amorphous InGa₃Zn₂O₈, by the reagent", "what_changes": "the reagent", "about": "These values are gathered from the members' own records, and the series may have further members that aren't given here. A pair of members is compared in the methods that have both. The methods disagree on it if two put it in opposite orders, each by more than any stated margin, and it's otherwise too close to tell if one is within that margin. Signs are counted likewise. A percentage is null where the mean size is within the margin. Agreement between methods doesn't show that they're right.", "quantities": [{"quantity": "the barrier from the start, in eV", "methods_and_checks": [{"for": ["H that leaves", "a proton that strips its H"], "about": "Plane-wave PAW DFT, with waves that fade out about a cutoff of 510 eV and end at 561, the one k-point (¼, ¼, ¼) and 0.01 eV of Gaussian smearing. A learned potential proposed each route, and r²SCAN and HSE06 each relaxed its ends and its elastic band, unless a member's note says otherwise. The other hybrids are single points on HSE06's path, and the other functionals on r²SCAN's. Each member has its own lowest route, so the partner atoms can differ, as well as what the series changes. A route has a start and an end. Each is this route's own local minimum, with the reactants or the products side by side, and their lowest form can lie well under it. Against 10 measured activation energies of H₂'s reaction with dangling bonds and of the H's loss, with zero-point terms, HSE06 was 0.35 eV off on average (16% of their size). That missed our marks, but beat predicting no change between like cases. The others' mean misses were: HISS 0.36 eV (17%), r²SCAN 0.39 eV (18%). At the Si and Ge of a channel, its barriers counted from H₂ in the gas were on average 0.33 eV too low (21%), and its energies to free an H atom 0.48 eV too high (18%). Some of the measured barriers count from H₂ dissolved in the oxide, which could move that first error by 0.1 eV (6%) either way. Those are all in Si, SiGe, SiC or SiO₂, and no other material's, passivant's or step's energy was checked."}, {"for": ["H₂"], "about": "Plane-wave PAW DFT, with waves that fade out about a cutoff of 510 eV and end at 561, the one k-point (¼, ¼, ¼) and 0.01 eV of Gaussian smearing. A learned potential proposed each route, and r²SCAN and HSE06 each relaxed its ends and its elastic band, unless a member's note says otherwise. The other hybrids are single points on HSE06's path, and the other functionals on r²SCAN's. Each member has its own lowest route, so the partner atoms can differ, as well as what the series changes. A route has a start and an end. Each is this route's own local minimum, with the reactants or the products side by side, and their lowest form can lie well under it. A site alone was relaxed once from the clean stack's structure, with no search for lower forms. Against 10 measured activation energies of H₂'s reaction with dangling bonds and of the H's loss, with zero-point terms, HSE06 was 0.35 eV off on average (16% of their size). That missed our marks, but beat predicting no change between like cases. The others' mean misses were: HISS 0.36 eV (17%), r²SCAN 0.39 eV (18%). At the Si and Ge of a channel, its barriers counted from H₂ in the gas were on average 0.33 eV too low (21%), and its energies to free an H atom 0.48 eV too high (18%). Some of the measured barriers count from H₂ dissolved in the oxide, which could move that first error by 0.1 eV (6%) either way. Those are all in Si, SiGe, SiC or SiO₂, and no other material's, passivant's or step's energy was checked."}], "members": [{"member": "H that leaves", "note": "The step is H in the O vacancy → the vacancy + H on a nearby anion, in a cell of charge +1. The two paths differ in whether Al157–O230 changes, so some of the functionals' spread may come from that.", "HSE06": 1.36, "HISS": 1.45, "r²SCAN": 1.34}, {"member": "H₂", "note": "The step is the O vacancy + H₂ → 2 H on its cations. In r²SCAN another route's end, with the products placed otherwise, lies 0.08 eV under this one's, so the barrier from there is that much higher. The two paths differ in whether O82–Al149 changes, so some of the functionals' spread may come from that.", "HSE06": 0.52, "HISS": 0.53, "r²SCAN": 0.54, "r²SCAN+rVV10": 0.55, "RPBE": 0.59}, {"member": "a proton that strips its H", "note": "The step is H in the O vacancy + H on a nearby anion → the vacancy + H₂, in a cell of charge +2. In HSE06 and r²SCAN an atom over 5 Å away moves by over 0.4 Å between the ends, so the energies may include a change in the stack itself. The two paths differ in whether Al150–O236 changes, so some of the functionals' spread may come from that.", "HSE06": 1.69, "HISS": 1.83, "r²SCAN": 1.53}], "agreement": {"margin": 0.05, "all methods": {"on_each_member's_sign": {"agree": 3, "disagree": 0}, "on_each_pair's_order": {"agree": 3, "disagree": 0}}, "HISS against HSE06": {"on_each_member's_sign": {"agree": 3, "disagree": 0}, "on_each_pair's_order": {"agree": 3, "disagree": 0}, "mean_difference": 0.08, "mean_absolute_difference_as_percent_of_the_mean_size": 6.7, "mean_absolute_difference_in_changes_between_members_as_percent_of_their_mean_size": 11.1}, "r²SCAN against HSE06": {"on_each_member's_sign": {"agree": 3, "disagree": 0}, "on_each_pair's_order": {"agree": 3, "disagree": 0}, "mean_difference": -0.0533, "mean_absolute_difference_as_percent_of_the_mean_size": 5.6, "mean_absolute_difference_in_changes_between_members_as_percent_of_their_mean_size": 15.4}}}, {"quantity": "the reverse barrier, in eV", "methods_and_checks": [{"for": ["H that leaves", "a proton that strips its H"], "about": "Plane-wave PAW DFT, with waves that fade out about a cutoff of 510 eV and end at 561, the one k-point (¼, ¼, ¼) and 0.01 eV of Gaussian smearing. A learned potential proposed each route, and r²SCAN and HSE06 each relaxed its ends and its elastic band, unless a member's note says otherwise. The other hybrids are single points on HSE06's path, and the other functionals on r²SCAN's. Each member has its own lowest route, so the partner atoms can differ, as well as what the series changes. A route has a start and an end. Each is this route's own local minimum, with the reactants or the products side by side, and their lowest form can lie well under it. Against 10 measured activation energies of H₂'s reaction with dangling bonds and of the H's loss, with zero-point terms, HSE06 was 0.35 eV off on average (16% of their size). That missed our marks, but beat predicting no change between like cases. The others' mean misses were: HISS 0.36 eV (17%), r²SCAN 0.39 eV (18%). At the Si and Ge of a channel, its barriers counted from H₂ in the gas were on average 0.33 eV too low (21%), and its energies to free an H atom 0.48 eV too high (18%). Some of the measured barriers count from H₂ dissolved in the oxide, which could move that first error by 0.1 eV (6%) either way. Those are all in Si, SiGe, SiC or SiO₂, and no other material's, passivant's or step's energy was checked."}, {"for": ["H₂"], "about": "Plane-wave PAW DFT, with waves that fade out about a cutoff of 510 eV and end at 561, the one k-point (¼, ¼, ¼) and 0.01 eV of Gaussian smearing. A learned potential proposed each route, and r²SCAN and HSE06 each relaxed its ends and its elastic band, unless a member's note says otherwise. The other hybrids are single points on HSE06's path, and the other functionals on r²SCAN's. Each member has its own lowest route, so the partner atoms can differ, as well as what the series changes. A route has a start and an end. Each is this route's own local minimum, with the reactants or the products side by side, and their lowest form can lie well under it. A site alone was relaxed once from the clean stack's structure, with no search for lower forms. Against 10 measured activation energies of H₂'s reaction with dangling bonds and of the H's loss, with zero-point terms, HSE06 was 0.35 eV off on average (16% of their size). That missed our marks, but beat predicting no change between like cases. The others' mean misses were: HISS 0.36 eV (17%), r²SCAN 0.39 eV (18%). At the Si and Ge of a channel, its barriers counted from H₂ in the gas were on average 0.33 eV too low (21%), and its energies to free an H atom 0.48 eV too high (18%). Some of the measured barriers count from H₂ dissolved in the oxide, which could move that first error by 0.1 eV (6%) either way. Those are all in Si, SiGe, SiC or SiO₂, and no other material's, passivant's or step's energy was checked."}], "members": [{"member": "H that leaves", "note": "The step is H in the O vacancy → the vacancy + H on a nearby anion, in a cell of charge +1. The two paths differ in whether Al157–O230 changes, so some of the functionals' spread may come from that.", "HSE06": 1.16, "HISS": 1.31, "r²SCAN": 1.05}, {"member": "H₂", "note": "The step is the O vacancy + H₂ → 2 H on its cations. In r²SCAN another route's end, with the products placed otherwise, lies 0.08 eV under this one's, so the barrier from there is that much higher. The two paths differ in whether O82–Al149 changes, so some of the functionals' spread may come from that.", "HSE06": 0.87, "HISS": 1.04, "r²SCAN": 0.83, "r²SCAN+rVV10": 0.82, "RPBE": 0.67}, {"member": "a proton that strips its H", "note": "The step is H in the O vacancy + H on a nearby anion → the vacancy + H₂, in a cell of charge +2. In HSE06 and r²SCAN an atom over 5 Å away moves by over 0.4 Å between the ends, so the energies may include a change in the stack itself. The two paths differ in whether Al150–O236 changes, so some of the functionals' spread may come from that.", "HSE06": 0.57, "HISS": 0.68, "r²SCAN": 0.55}], "agreement": {"margin": 0.05, "all methods": {"on_each_member's_sign": {"agree": 3, "disagree": 0}, "on_each_pair's_order": {"agree": 3, "disagree": 0}}, "HISS against HSE06": {"on_each_member's_sign": {"agree": 3, "disagree": 0}, "on_each_pair's_order": {"agree": 3, "disagree": 0}, "mean_difference": 0.143, "mean_absolute_difference_as_percent_of_the_mean_size": 16.5, "mean_absolute_difference_in_changes_between_members_as_percent_of_their_mean_size": 10.2}, "r²SCAN against HSE06": {"on_each_member's_sign": {"agree": 3, "disagree": 0}, "on_each_pair's_order": {"agree": 3, "disagree": 0}, "mean_difference": -0.0567, "mean_absolute_difference_as_percent_of_the_mean_size": 6.5, "mean_absolute_difference_in_changes_between_members_as_percent_of_their_mean_size": 15.3}}}, {"quantity": "the reaction energy, in eV", "methods_and_checks": [{"for": ["H that leaves", "a proton that strips its H"], "about": "Plane-wave PAW DFT, with waves that fade out about a cutoff of 510 eV and end at 561, the one k-point (¼, ¼, ¼) and 0.01 eV of Gaussian smearing. A learned potential proposed each route, and r²SCAN and HSE06 each relaxed its ends and its elastic band, unless a member's note says otherwise. The other hybrids are single points on HSE06's path, and the other functionals on r²SCAN's. Each member has its own lowest route, so the partner atoms can differ, as well as what the series changes. A route has a start and an end. Each is this route's own local minimum, with the reactants or the products side by side, and their lowest form can lie well under it. Against 10 measured activation energies of H₂'s reaction with dangling bonds and of the H's loss, with zero-point terms, HSE06 was 0.35 eV off on average (16% of their size). That missed our marks, but beat predicting no change between like cases. The others' mean misses were: HISS 0.36 eV (17%), r²SCAN 0.39 eV (18%). At the Si and Ge of a channel, its barriers counted from H₂ in the gas were on average 0.33 eV too low (21%), and its energies to free an H atom 0.48 eV too high (18%). Some of the measured barriers count from H₂ dissolved in the oxide, which could move that first error by 0.1 eV (6%) either way. Those are all in Si, SiGe, SiC or SiO₂, and no other material's, passivant's or step's energy was checked."}, {"for": ["H₂"], "about": "Plane-wave PAW DFT, with waves that fade out about a cutoff of 510 eV and end at 561, the one k-point (¼, ¼, ¼) and 0.01 eV of Gaussian smearing. A learned potential proposed each route, and r²SCAN and HSE06 each relaxed its ends and its elastic band, unless a member's note says otherwise. The other hybrids are single points on HSE06's path, and the other functionals on r²SCAN's. Each member has its own lowest route, so the partner atoms can differ, as well as what the series changes. A route has a start and an end. Each is this route's own local minimum, with the reactants or the products side by side, and their lowest form can lie well under it. A site alone was relaxed once from the clean stack's structure, with no search for lower forms. Against 10 measured activation energies of H₂'s reaction with dangling bonds and of the H's loss, with zero-point terms, HSE06 was 0.35 eV off on average (16% of their size). That missed our marks, but beat predicting no change between like cases. The others' mean misses were: HISS 0.36 eV (17%), r²SCAN 0.39 eV (18%). At the Si and Ge of a channel, its barriers counted from H₂ in the gas were on average 0.33 eV too low (21%), and its energies to free an H atom 0.48 eV too high (18%). Some of the measured barriers count from H₂ dissolved in the oxide, which could move that first error by 0.1 eV (6%) either way. Those are all in Si, SiGe, SiC or SiO₂, and no other material's, passivant's or step's energy was checked."}], "members": [{"member": "H that leaves", "note": "The step is H in the O vacancy → the vacancy + H on a nearby anion, in a cell of charge +1. The two paths differ in whether Al157–O230 changes, so some of the functionals' spread may come from that.", "HSE06": 0.21, "HISS": 0.14, "r²SCAN": 0.29}, {"member": "H₂", "note": "The step is the O vacancy + H₂ → 2 H on its cations. In r²SCAN another route's end, with the products placed otherwise, lies 0.08 eV under this one's, so the barrier from there is that much higher. The two paths differ in whether O82–Al149 changes, so some of the functionals' spread may come from that.", "HSE06": -0.36, "HISS": -0.5, "r²SCAN": -0.29, "r²SCAN+rVV10": -0.27, "RPBE": -0.08}, {"member": "a proton that strips its H", "note": "The step is H in the O vacancy + H on a nearby anion → the vacancy + H₂, in a cell of charge +2. In HSE06 and r²SCAN an atom over 5 Å away moves by over 0.4 Å between the ends, so the energies may include a change in the stack itself. The two paths differ in whether Al150–O236 changes, so some of the functionals' spread may come from that.", "HSE06": 1.13, "HISS": 1.16, "r²SCAN": 0.98}], "agreement": {"margin": 0.05, "all methods": {"on_each_member's_sign": {"agree": 3, "disagree": 0}, "on_each_pair's_order": {"agree": 3, "disagree": 0}}, "HISS against HSE06": {"on_each_member's_sign": {"agree": 3, "disagree": 0}, "on_each_pair's_order": {"agree": 3, "disagree": 0}, "mean_difference": -0.06, "mean_absolute_difference_as_percent_of_the_mean_size": 14.1, "mean_absolute_difference_in_changes_between_members_as_percent_of_their_mean_size": 11.4}, "r²SCAN against HSE06": {"on_each_member's_sign": {"agree": 3, "disagree": 0}, "on_each_pair's_order": {"agree": 3, "disagree": 0}, "mean_difference": 0.0, "mean_absolute_difference_as_percent_of_the_mean_size": 17.6, "mean_absolute_difference_in_changes_between_members_as_percent_of_their_mean_size": 15.4}}}]}